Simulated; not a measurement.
{"formula": "Ba3Tb2P4S16", "space_group": "Pbcn", "property": "a calculation that gave no result", "of": "the f ion's valence, multiplet and levels, and the gap that they leave", "method": {"name": "the Hubbard-I limit, starting from the crystal as relaxed in r²SCAN", "program": "Elk 10.2.4", "in_general": "All-electron PBEsol holds the f electrons in the core. Half an electron more or fewer gives the energy to gain or lose one. The free ion's multiplets are added, scaled to the lanthanides' measured spectra and ionisation energies (NIST). Mixing, crystal field and relaxation are left out. The loss energy is within 0.4 eV of EuO's and Ce₂O₃'s measured gaps, the gain energy 1 eV under Eu₂O₃'s (arXiv:1203.6771, cond-mat/0503667). Elk gives the crystal's levels, Quantum ESPRESSO 7.5 the free ion's level and orbital, and TRIQS its multiplets. Our own scripts integrate the orbital's repulsion, add these up and choose the valence.", "caveats": ["Our PAW files hold the 4f electrons of Tb in the core, as those of a trivalent ion, so its 4f moments and levels are left out unless a method treats that shell by name."]}, "notes": ["Its times may leave out other runs that it had begun."], "structure": {"cell": {"a": 19.291, "b": 10.359, "c": 12.725}, "sites": [["Ba", "4c", 0, 0.1171, 0.25], ["Ba", "8d", 0.2272, 0.2107, 0.6082], ["Tb", "8d", 0.0735, 0.372, 0.8875], ["P", "8d", 0.1028, 0.4956, 0.1399], ["P", "8d", 0.131, 0.0625, 0.9515], ["S", "8d", 0.017, 0.388, 0.0996], ["S", "8d", 0.0322, 0.1192, 0.9147], ["S", "8d", 0.0688, 0.3204, 0.6691], ["S", "8d", 0.1467, 0.0695, 0.1119], ["S", "8d", 0.1498, 0.1151, 0.3943], ["S", "8d", 0.152, 0.4342, 0.2691], ["S", "8d", 0.1677, 0.4945, 0.5147], ["S", "8d", 0.1918, 0.2076, 0.8865]], "relaxed_in": "r²SCAN", "starting_structure": "a measured one from the Crystallography Open Database"}, "notes_on_the_results": {"notes": ["It was stopped before it finished."]}, "run_times": {"this_calculation": ["Elk, PBEsol all-electron ground state with f electrons in the core, 2 runs (100 atoms): 13 to 18 h each on 16 vCPUs (AMD EPYC).", "Elk, PBEsol all-electron ground state with f electrons in the core, unfinished (100 atoms): 2.5 h on 32 vCPUs (Intel Xeon).", "Together these used 587 vCPU-hours."]}}